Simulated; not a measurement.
{"formula": "CaZrTi2O7", "space_group": "C2/c", "property": "effective masses", "method": {"name": "r²SCAN without spin–orbit coupling or phonons, as the bare bands' conductivity masses, averaged over each edge's carriers at 300 K", "program": "The DFT code and BoltzTraP2 26.3.1"}, "notes": ["A carrier's mass is the harmonic mean over directions.", "The distance to the next band is the least at one k-point, among the states within 0.1 eV of the edge.", "A density-of-states mass gives the effective density of states at 300 K, and can lie under the conductivity mass where a band isn't parabolic.", "Coordinates of k are in the reciprocal axes of the conventional cell.", "The remaining notes are on the crystal's structure and ground state.", "In a wide-gap oxide of Ti, V, Nb, Ta, Mo or W, the gap in r²SCAN is typically 0 to 15% below the measured edge of absorption, by our tests."], "caution": "Some of these results are doubtful; see the notes after them.", "structure": {"cell": {"a": 12.428, "b": 7.298, "c": 11.396, "beta": 100.54}, "sites": [["Ca", "8f", 0.1281, 0.1255, 0.0081], ["Zr", "8f", 0.1239, 0.3786, 0.4756], ["Ti", "4e", 0, 0.0367, 0.25], ["Ti", "4e", 0, 0.622, 0.25], ["Ti", "8f", 0.2458, 0.3625, 0.2453], ["O", "8f", 0.0023, 0.3784, 0.5816], ["O", "8f", 0.0288, 0.1359, 0.3983], ["O", "8f", 0.1007, 0.1617, 0.7796], ["O", "8f", 0.1142, 0.4512, 0.2922], ["O", "8f", 0.1928, 0.1314, 0.2199], ["O", "8f", 0.2075, 0.4151, 0.0715], ["O", "8f", 0.209, 0.1706, 0.5823]], "relaxed_in": "r²SCAN", "starting_structure": "a calculated one from the Open Quantum Materials Database"}, "values": {"electron_mass_mₑ": 5.6, "electron_masses_by_direction_mₑ": {"along a": 2.8, "along b": 6.1, "normal to the ab plane": 44}, "electron_density_of_states_mass_mₑ": 8.4, "effective_density_of_conduction_states_at_300_K_per_cm3": 6.2e+20, "conduction_bottom_at": "near k = (1, 0.27, 0)", "distance_to_the_next_conduction_band_eV": 0.0, "hole_mass_mₑ": 3.0, "hole_masses_by_direction_mₑ": {"along b": 2.2, "at 10° from [10−1]": 2.6, "at 15° from [101]": 6.4}, "hole_density_of_states_mass_mₑ": 2.4, "effective_density_of_valence_states_at_300_K_per_cm3": 9.6e+19, "valence_top_at": "zone-boundary point k = (1, 0, 0)", "distance_to_the_next_valence_band_eV": 0.0}, "ground_state": {"method": "r²SCAN", "program": "dft", "energy_above_hull_meV_per_atom": 7, "magnetic_order": "none"}, "notes_on_the_results": {"notes": ["The remaining notes are on the crystal's structure and ground state.", "The crystal lies 7 meV per atom above another structure of this formula, one from the Materials Project in space group P-1."], "on_the_method": {"known_error": "We have no test on bands as narrow as its electrons' and holes', whose masses depend strongly on the functional, and whose real carriers often hop as small polarons."}}, "run_times": {"this_property": ["r²SCAN single point with band energies, 6 runs (44 atoms, 24 k-points): from 9 s (bands at 1 k-point) to 91 s (bands at 320 k-points) on 16 vCPUs, summing to 5.0 min.", "BoltzTraP2, band interpolation and Boltzmann transport (44 atoms, 19 bands, 359 irreducible k-points): 6 s on 4 vCPUs (Intel Xeon).", "Together these used 80 vCPU-minutes."]}}